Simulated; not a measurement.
{"formula": "VP4O12", "space_group": "C2/m", "property": "magnetic ground state among collinear orders", "method": {"name": "r²SCAN+U (U = 1 eV on V)", "program": "dft", "known_error": "On oxides and halides with a U in our tests, it told rightly whether a magnet has a net moment or is an antiferromagnet in 158 of 184, missed measured ordered moments by 0.3 μB on average, and gave an order to 10 of 11 that really have none. Its competing phases and elements may have used any of our builds. Put on one zero, their energies agreed within 0.13 meV per atom in nine of ten, but about one magnetic run in fifty ended in another state."}, "notes": ["The moments are spins alone, and a site's is that within a sphere whose radius is about 0.4 of its atom's shortest bond.", "A label such as O5 counts that element's sites, in the structure's order.", "A U can give moments to a compound with one d electron that really has none, as it does the metal SrVO₃, and VO₂, whose ions really pair."], "caution": "Some of these results are doubtful; see the notes after them.", "structure": {"cell": {"a": 16.829, "b": 12.643, "c": 5.172, "beta": 102.7}, "sites": [["V", "4e", 0.25, 0.25, 0], ["P", "8j", 0.0801, 0.2274, 0.1718], ["P", "8j", 0.195, 0.381, 0.4666], ["O", "4g", 0, 0.2821, 0], ["O", "4i", 0.3266, 0, 0.6128], ["O", "8j", 0.0685, 0.1312, 0.3089], ["O", "8j", 0.1093, 0.3276, 0.368], ["O", "8j", 0.1415, 0.2286, 0.9886], ["O", "8j", 0.2216, 0.374, 0.7619], ["O", "8j", 0.2462, 0.1602, 0.6895]], "relaxed_in": "r²SCAN+U (U = 1 eV on V)", "starting_structure": "a calculated one from the Materials Project"}, "values": {"magnetic_order": "ferromagnetic", "kind_of_order_is_decided_in_this_method": false, "net_moment_μB_per_formula_unit": 1.0, "magnetisation_T": 0.043, "site_moments_μB": {"V": 0.82, "O5": -0.04}, "list_of_orders": [{"order": "spins opposed in all of the V–V pairs at 5.17 Å, all at 6.32 Å and all at 8.41 Å", "energy_meV_per_magnetic_atom": -0.6}, {"order": "spins opposed in all of the V–V pairs at 5.17 Å, all at 6.32 Å and none at 8.41 Å", "energy_meV_per_magnetic_atom": -0.6}, {"order": "spins opposed in all of the V–V pairs at 5.17 Å, half at 6.32 Å and half at 8.41 Å", "energy_meV_per_magnetic_atom": -0.6}, {"order": "spins opposed in all of the V–V pairs at 5.17 Å, none at 6.32 Å and none at 8.41 Å", "energy_meV_per_magnetic_atom": -0.6}, {"order": "parallel spins", "energy_meV_per_magnetic_atom": 0}]}, "ground_state": {"method": "r²SCAN+U", "program": "dft", "energy_above_hull_meV_per_atom": 38}, "notes_on_the_results": {"notes": ["By their coarse meshes of k-points, the list's energies can be several meV off.", "The lowest orders that were compared lie within 1 meV per magnetic atom of each other, so in this method the crystal would order only below about 10 K, if at all, unless other pairs of spins couple more strongly.", "Another structure of this formula, one from the Materials Project in space group Pbcn, lies 19 meV per atom below the crystal.", "The magnetic order is undecided, since the lowest states are too close to rank with confidence. One of them has opposed spins and no net moment, and the values are for another.", "No state is clearly lower than this one, of those found from 11 collinear starts. The list's distances and energies, per V, are from rougher runs with fewer k-points, on the structure relaxed from parallel spins. With the full k-points, and relaxed only where that promised a gain, the best other state lies 0.6 meV per V lower. That is so slight that parallel spins are shown by convention. The gap depends on the order: in r²SCAN+U and on the same k-points, another state, with opposed spins and no net moment, has a gap that is 0.18 eV wider. The list leaves out further states, from −0.6 up.", "The electrons with a U may settle in several states, and this is the lowest that a search found in this cell."]}}